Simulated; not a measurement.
{"formula": "Li2W2O7", "space_group": "P-1", "property": "infrared spectrum", "method": {"name": "r²SCAN, from the harmonic vibrations at Γ and the Born charges", "program": "dft", "known_error": "In our tests of r²SCAN on 200 measured infrared and Raman lines of 41 crystals, half of the frequencies were within 1.6% and nine in ten within 7%, soft ones worst, but no intensity was compared with a measurement."}, "notes": ["By symmetry, the optical modes are 33Ag, seen in Raman spectra alone; and 30Au, seen in infrared spectra alone.", "The lines are at their harmonic, transverse frequencies. Stability away from Γ wasn't calculated. Intensities are areas, averaged over directions and for a mole of the formula as it's written. A relative one has the largest as 100, and is null where symmetry forbids the line. Only the main shares of the kinetic energy are given.", "The values leave out spin–orbit coupling.", "The remaining notes are on the crystal's structure and ground state.", "In a wide-gap oxide of Ti, V, Nb, Ta, Mo or W, the gap in r²SCAN is typically 0 to 15% below the measured edge of absorption, by our tests."], "structure": {"cell": {"a": 5.06, "b": 7.05, "c": 8.33, "alpha": 69.66, "beta": 77.45, "gamma": 84.83}, "sites": [["Li", "2i", 0.1409, 0.5024, 0.2667], ["Li", "2i", 0.3094, 0.2393, 0.9046], ["W", "2i", 0.1873, 0.9508, 0.3354], ["W", "2i", 0.3017, 0.7465, 0.822], ["O", "2i", 0.0497, 0.1065, 0.1323], ["O", "2i", 0.0798, 0.7119, 0.3679], ["O", "2i", 0.1789, 0.5216, 0.8201], ["O", "2i", 0.1801, 0.9144, 0.5749], ["O", "2i", 0.353, 0.2523, 0.2999], ["O", "2i", 0.3554, 0.6868, 0.0362], ["O", "2i", 0.4608, 0.0622, 0.766]], "relaxed_in": "r²SCAN", "starting_structure": "a measured one from the Crystallography Open Database"}, "values": {"infrared_active_lines": 30, "strongest_line_cm-1": 627, "its_intensity_km_per_mol": 1512, "total_intensity_km_per_mol": 8434, "highest_polar_longitudinal_frequency_cm-1": 1000, "lines": [{"frequency_cm-1": 70, "symmetry": "Ag", "relative_intensity": null, "raman_active": true, "kinetic_energy": "W 75%, O 24%"}, {"frequency_cm-1": 76, "symmetry": "Ag", "relative_intensity": null, "raman_active": true, "kinetic_energy": "W 81%, O 18%"}, {"frequency_cm-1": 95, "symmetry": "Ag", "relative_intensity": null, "raman_active": true, "kinetic_energy": "W 84%"}, {"frequency_cm-1": 102, "symmetry": "Au", "relative_intensity": 0, "raman_active": false, "kinetic_energy": "W 81%, O 17%"}, {"frequency_cm-1": 127, "symmetry": "Ag", "relative_intensity": null, "raman_active": true, "kinetic_energy": "W 80%, O 19%"}, {"frequency_cm-1": 130, "symmetry": "Au", "relative_intensity": 0, "raman_active": false, "kinetic_energy": "W 72%, O 25%"}, {"frequency_cm-1": 150, "symmetry": "Ag", "relative_intensity": null, "raman_active": true, "kinetic_energy": "O 67%, W 23%"}, {"frequency_cm-1": 168, "symmetry": "Au", "relative_intensity": 6, "raman_active": false, "kinetic_energy": "O 63%, W 35%"}, {"frequency_cm-1": 169, "symmetry": "Ag", "relative_intensity": null, "raman_active": true, "kinetic_energy": "W 45%, O 43%"}, {"frequency_cm-1": 185, "symmetry": "Au", "relative_intensity": 0, "raman_active": false, "kinetic_energy": "O 63%, W 24%"}, {"frequency_cm-1": 187, "symmetry": "Ag", "relative_intensity": null, "raman_active": true, "kinetic_energy": "O 50%, W 46%"}, {"frequency_cm-1": 201, "symmetry": "Ag", "relative_intensity": null, "raman_active": true, "kinetic_energy": "O 69%, W 24%"}, {"frequency_cm-1": 205, "symmetry": "Au", "relative_intensity": 2, "raman_active": false, "kinetic_energy": "O 82%, W 17%"}, {"frequency_cm-1": 210, "symmetry": "Ag", "relative_intensity": null, "raman_active": true, "kinetic_energy": "O 70%, W 20%"}, {"frequency_cm-1": 218, "symmetry": "Au", "relative_intensity": 4, "raman_active": false, "kinetic_energy": "O 74%, Li 18%"}, {"frequency_cm-1": 233, "symmetry": "Ag", "relative_intensity": null, "raman_active": true, "kinetic_energy": "O 60%, Li 37%"}, {"frequency_cm-1": 236, "symmetry": "Au", "relative_intensity": 10, "raman_active": false, "kinetic_energy": "O 90%"}, {"frequency_cm-1": 246, "symmetry": "Ag", "relative_intensity": null, "raman_active": true, "kinetic_energy": "O 54%, Li 26%, W 20%"}, {"frequency_cm-1": 250, "symmetry": "Au", "relative_intensity": 17, "raman_active": false, "kinetic_energy": "Li 64%, O 29%"}, {"frequency_cm-1": 259, "symmetry": "Ag", "relative_intensity": null, "raman_active": true, "kinetic_energy": "O 59%, Li 35%"}, {"frequency_cm-1": 269, "symmetry": "Au", "relative_intensity": 15, "raman_active": false, "kinetic_energy": "O 58%, Li 26%, W 16%"}, {"frequency_cm-1": 280, "symmetry": "Au", "relative_intensity": 4, "raman_active": false, "kinetic_energy": "O 78%, W 17%"}, {"frequency_cm-1": 283, "symmetry": "Ag", "relative_intensity": null, "raman_active": true, "kinetic_energy": "O 69%, Li 22%"}, {"frequency_cm-1": 306, "symmetry": "Au", "relative_intensity": 3, "raman_active": false, "kinetic_energy": "O 53%, Li 41%"}, {"frequency_cm-1": 309, "symmetry": "Au", "relative_intensity": 25, "raman_active": false, "kinetic_energy": "O 64%, Li 25%"}, {"frequency_cm-1": 314, "symmetry": "Ag", "relative_intensity": null, "raman_active": true, "kinetic_energy": "O 71%, Li 25%"}, {"frequency_cm-1": 323, "symmetry": "Au", "relative_intensity": 46, "raman_active": false, "kinetic_energy": "O 63%, Li 32%"}, {"frequency_cm-1": 329, "symmetry": "Ag", "relative_intensity": null, "raman_active": true, "kinetic_energy": "O 68%, Li 27%"}, {"frequency_cm-1": 336, "symmetry": "Ag", "relative_intensity": null, "raman_active": true, "kinetic_energy": "O 79%, Li 17%"}, {"frequency_cm-1": 336, "symmetry": "Au", "relative_intensity": 8, "raman_active": false, "kinetic_energy": "O 51%, Li 47%"}, {"frequency_cm-1": 364, "symmetry": "Ag", "relative_intensity": null, "raman_active": true, "kinetic_energy": "Li 76%, O 21%"}, {"frequency_cm-1": 371, "symmetry": "Au", "relative_intensity": 14, "raman_active": false, "kinetic_energy": "O 64%, Li 36%"}, {"frequency_cm-1": 372, "symmetry": "Ag", "relative_intensity": null, "raman_active": true, "kinetic_energy": "O 63%, Li 33%"}, {"frequency_cm-1": 379, "symmetry": "Ag", "relative_intensity": null, "raman_active": true, "kinetic_energy": "O 75%, Li 23%"}, {"frequency_cm-1": 381, "symmetry": "Au", "relative_intensity": 5, "raman_active": false, "kinetic_energy": "O 69%, Li 27%"}, {"frequency_cm-1": 402, "symmetry": "Au", "relative_intensity": 11, "raman_active": false, "kinetic_energy": "O 50%, Li 48%"}, {"frequency_cm-1": 409, "symmetry": "Ag", "relative_intensity": null, "raman_active": true, "kinetic_energy": "O 56%, Li 40%"}, {"frequency_cm-1": 414, "symmetry": "Au", "relative_intensity": 5, "raman_active": false, "kinetic_energy": "O 61%, Li 38%"}, {"frequency_cm-1": 428, "symmetry": "Ag", "relative_intensity": null, "raman_active": true, "kinetic_energy": "O 61%, Li 36%"}, {"frequency_cm-1": 439, "symmetry": "Au", "relative_intensity": 15, "raman_active": false, "kinetic_energy": "Li 50%, O 49%"}, {"frequency_cm-1": 442, "symmetry": "Ag", "relative_intensity": null, "raman_active": true, "kinetic_energy": "O 53%, Li 45%"}, {"frequency_cm-1": 455, "symmetry": "Au", "relative_intensity": 4, "raman_active": false, "kinetic_energy": "O 72%, Li 23%"}, {"frequency_cm-1": 470, "symmetry": "Au", "relative_intensity": 29, "raman_active": false, "kinetic_energy": "O 65%, Li 34%"}, {"frequency_cm-1": 474, "symmetry": "Ag", "relative_intensity": null, "raman_active": true, "kinetic_energy": "O 87%"}, {"frequency_cm-1": 482, "symmetry": "Ag", "relative_intensity": null, "raman_active": true, "kinetic_energy": "O 57%, Li 42%"}, {"frequency_cm-1": 511, "symmetry": "Ag", "relative_intensity": null, "raman_active": true, "kinetic_energy": "Li 54%, O 44%"}, {"frequency_cm-1": 517, "symmetry": "Au", "relative_intensity": 13, "raman_active": false, "kinetic_energy": "O 53%, Li 41%"}, {"frequency_cm-1": 527, "symmetry": "Au", "relative_intensity": 19, "raman_active": false, "kinetic_energy": "O 85%"}, {"frequency_cm-1": 551, "symmetry": "Ag", "relative_intensity": null, "raman_active": true, "kinetic_energy": "O 97%"}, {"frequency_cm-1": 627, "symmetry": "Au", "relative_intensity": 100, "raman_active": false, "kinetic_energy": "O 91%", "motion": "stretches W–O"}, {"frequency_cm-1": 649, "symmetry": "Ag", "relative_intensity": null, "raman_active": true, "kinetic_energy": "O 94%", "motion": "stretches W–O"}, {"frequency_cm-1": 719, "symmetry": "Ag", "relative_intensity": null, "raman_active": true, "kinetic_energy": "O 95%", "motion": "stretches W–O"}, {"frequency_cm-1": 724, "symmetry": "Au", "relative_intensity": 73, "raman_active": false, "kinetic_energy": "O 94%", "motion": "stretches W–O"}, {"frequency_cm-1": 773, "symmetry": "Au", "relative_intensity": 24, "raman_active": false, "kinetic_energy": "O 93%", "motion": "stretches W–O"}, {"frequency_cm-1": 778, "symmetry": "Ag", "relative_intensity": null, "raman_active": true, "kinetic_energy": "O 93%", "motion": "stretches W–O"}, {"frequency_cm-1": 807, "symmetry": "Au", "relative_intensity": 44, "raman_active": false, "kinetic_energy": "O 94%", "motion": "stretches W–O"}, {"frequency_cm-1": 825, "symmetry": "Ag", "relative_intensity": null, "raman_active": true, "kinetic_energy": "O 93%", "motion": "stretches W–O"}, {"frequency_cm-1": 855, "symmetry": "Ag", "relative_intensity": null, "raman_active": true, "kinetic_energy": "O 89%", "motion": "stretches W–O"}, {"frequency_cm-1": 891, "symmetry": "Au", "relative_intensity": 29, "raman_active": false, "kinetic_energy": "O 91%", "motion": "stretches W–O"}, {"frequency_cm-1": 935, "symmetry": "Ag", "relative_intensity": null, "raman_active": true, "kinetic_energy": "O 97%", "motion": "stretches W–O"}, {"frequency_cm-1": 937, "symmetry": "Au", "relative_intensity": 18, "raman_active": false, "kinetic_energy": "O 97%", "motion": "stretches W–O"}, {"frequency_cm-1": 963, "symmetry": "Au", "relative_intensity": 13, "raman_active": false, "kinetic_energy": "O 94%", "motion": "stretches W–O"}, {"frequency_cm-1": 981, "symmetry": "Ag", "relative_intensity": null, "raman_active": true, "kinetic_energy": "O 94%", "motion": "stretches W–O"}]}, "ground_state": {"method": "r²SCAN", "program": "dft", "energy_above_hull_meV_per_atom": 0, "magnetic_order": "none"}, "notes_on_the_results": {"notes": ["Only a few kinds of bond are examined in naming a mode's motion, so it may also stretch others. The measured lines, matched by symmetry and order, are from da Silva Filho et al. (PMC13321302).", "The Born charges, as means over directions and each element's atoms, are 1.28 for Li, 5.15 for W and −1.84 for O. A line's dipole needn't follow from the mean Born charges, since their principal values run from 3.63 to 6.61 for W and from −4.02 to −0.64 for O."]}, "run_times": {"this_property": ["r²SCAN DFPT Γ-point phonons, permittivity and Born charges with their ground state (22 atoms, 45 k-points, further k-points of its own for the field's response): 6 s on one H100 GPU."]}}